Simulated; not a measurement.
{"formula": "Ba2Zn3Sn4Ge", "space_group": "P-4m2", "property": "Mössbauer parameters", "of": {"nucleus": "119Sn"}, "method": {"name": "r²SCAN", "program": "dft", "known_error": "In our tests its isomer shifts missed 27 measured ones by 0.12 mm/s on average, and its splittings were typically a quarter off, and too large for tin(II)."}, "notes": ["The parameters are for atoms at rest. Velocities are for the γ ray of 23.87 keV. The splitting has the sign of eQVzz, for the excited level's tabulated quadrupole moment Q of −132 mb (Stone, IAEA, INDC(NDS)-0833, 2021). A site's number counts its element's sites in the structure's order.", "The isomer shift is against CaSnO₃ or SnO₂, from the density at the nucleus by a straight line that is fitted to the measured shifts of 27 sites. How well it ranks similar crystals hasn't been tested.", "Spin–orbit coupling is left out, which can move the gradients at and beside Sn. In our tests it moved some heavy elements' by next to nothing, and Bi's in Bi₂Se₃ by over half."], "values": {"sites": {"Sn1": {"isomer_shift_mm_per_s": 2.29, "quadrupole_splitting_mm_per_s": 1.61, "Vzz_1e21_V_per_m2": -19.4, "asymmetry": 0, "Vzz_axis": "along c"}, "Sn2": {"isomer_shift_mm_per_s": 2.3, "quadrupole_splitting_mm_per_s": 1.64, "Vzz_1e21_V_per_m2": -19.8, "asymmetry": 0, "Vzz_axis": "along c"}, "Sn3": {"isomer_shift_mm_per_s": 1.92, "quadrupole_splitting_mm_per_s": -1.27, "Vzz_1e21_V_per_m2": 15.1, "asymmetry": 0.28, "Vzz_axis": "at right angles to c"}}, "mean_isomer_shift_mm_per_s": 2.11}, "structure": {"cell": {"a": 4.904, "c": 10.905}, "sites": [["Ba", "2g", 0, 0.5, 0.2436], ["Zn", "1a", 0, 0, 0], ["Zn", "2g", 0, 0.5, 0.6286], ["Sn", "1c", 0.5, 0.5, 0.5], ["Sn", "1d", 0, 0, 0.5], ["Sn", "2g", 0, 0.5, 0.8752], ["Ge", "1b", 0.5, 0.5, 0]], "relaxed_in": "r²SCAN", "starting_structure": "a calculated one from the Alexandria database"}, "ground_state": {"method": "r²SCAN", "program": "dft", "energy_above_hull_meV_per_atom": 34, "magnetic_order": "none"}, "notes_on_the_results": {"notes": ["By Löwdin's projections, Sn1's valence shell holds 1.61 s and 3.11 p electrons, of which the p orbital along the axis of Vzz holds 1.23 electrons, and the two across it 0.94 each on average; Sn2's valence shell holds 1.62 s and 3.11 p electrons, of which the p orbital along the axis of Vzz holds 1.22 electrons, and the two across it 0.94 each on average; Sn3's valence shell holds 1.46 s and 3.19 p electrons, of which the p orbital along the axis of Vzz holds 0.82 electrons, and the two across it 1.19 each on average. These counts move charge from anions to cations, so they compare only between sites with like neighbours, and to about 0.03 electron. In our tests such counts followed large changes of a gradient, but not always those of about 10%. In a few test crystals an s electron was worth about +3.6 mm/s of shift, and a p electron −0.4."]}, "run_times": {"this_property": ["r²SCAN single point with electric field gradients (10 atoms, 1,440 k-points): 25 s on 16 vCPUs (AMD EPYC).", "r²SCAN single point with electric field gradients (10 atoms, 648 k-points): 46 s on 4 vCPUs (AMD EPYC).", "r²SCAN single point (10 atoms, 384 k-points): 47 s on 4 vCPUs (AMD EPYC).", "Together these used 13 vCPU-minutes."]}}